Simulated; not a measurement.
{"formula": "BaAgIn2Sn", "space_group": "Imm2", "property": "relaxed structure and formation energy", "method": {"name": "r²SCAN", "program": "dft", "known_error": "On alloys and other crystals with few anions or none in our tests, it missed measured formation enthalpies by 0.05 eV per atom and volumes by 1.5% on average. Its competing phases and elements may have used any of our builds. Put on one zero, their energies agreed within 0.13 meV per atom in nine of ten, but about one magnetic run in fifty ended in another state."}, "notes": ["A learned potential took the relaxation's first steps, and DFT finished it. No distortion of lower symmetry was looked for, except any that an order of spins or orbitals brings, so the crystal may be unstable against one.", "The values with spin–orbit coupling rest on a further run, with no atom moved. All the others leave it out.", "The hull is built from a list of measured and predicted phases of these elements, in the same method. Most of those were relaxed by a learned potential and then loosely by DFT, which in a few left the potential's cell as it was.", "In our tests the cohesive energies of 22 transition metals missed by 0.4 eV per atom on average, and a compound carries its elements' errors in proportion.", "The states at the Fermi level are averaged over about 0.1 eV.", "A label such as In1 counts that element's sites, in the structure's order.", "The formation energy is relative to bcc Ba, fcc Ag, tetragonal In and grey Sn.", "r²SCAN puts grey tin, the reference for Sn, about 0.1 eV per atom too far below white tin, the metal (against the real difference in Mehl et al., arXiv:2010.07168). So a metal's formation energy can be about 0.1 eV too high for each Sn atom, as our fit to measured intermetallics also finds, with a wide scatter. That changes its energy above the hull only where elemental Sn is a competing phase."], "structure": {"cell": {"a": 4.766, "b": 4.911, "c": 12.183}, "sites": [["Ba", "2a", 0, 0, 0], ["Ag", "2b", 0, 0.5, 0.2534], ["In", "2a", 0, 0, 0.6216], ["In", "2b", 0, 0.5, 0.7467], ["Sn", "2a", 0, 0, 0.3849]], "relaxed_in": "r²SCAN", "before_relaxation": {"source": "a calculated one from the Alexandria database", "space_group": "Imm2", "cell": {"a": 4.806, "b": 4.944, "c": 12.295}, "sites": [["Ba", "2a", 0, 0, 0], ["Ag", "2b", 0, 0.5, 0.2549], ["In", "2a", 0, 0, 0.6211], ["In", "2b", 0, 0.5, 0.7465], ["Sn", "2a", 0, 0, 0.3854]]}}, "values": {"formation_energy_eV_per_atom": -0.461, "energy_above_hull_meV_per_atom": 36, "cohesive_energy_eV_per_atom": 3.05, "band_gap_eV": 0.0, "states_at_fermi_level_per_eV_per_atom": 0.28, "unenhanced_sommerfeld_coefficient_mJ_per_K2_per_mol_of_atoms": 0.66, "density_g_per_cm3": 6.91, "volume_Å3_per_atom": 28.52, "magnetic_order": "none", "formation_energy_with_spin_orbit_eV_per_atom": -0.464, "band_gap_with_spin_orbit_eV": 0.0, "states_at_fermi_level_with_spin_orbit_per_eV_per_atom": 0.28, "dimensions_of_bonding": 3, "is_polar": true, "nearest_neighbours_Å": {"Ag–In": 2.87, "In–Sn": 2.88, "In–In": 2.89, "Ba–Sn": 3.7}, "neighbours": {"Ba": "4 Sn at 3.70 Å, 8 In (4 at 3.73, 2 at 3.84 and 2 at 3.94 Å) and 4 Ag (2 at 3.83 and 2 at 3.94 Å)", "Ag": "6 In (2 at 2.87 and 4 at 3.42 Å), 2 Sn at 2.93 Å and 4 Ba (2 at 3.83 and 2 at 3.94 Å) [distorted cuboctahedron]", "In1": "2 Ag at 2.87 Å, 1 Sn at 2.88 Å, 2 In at 2.89 Å and 4 Ba at 3.73 Å", "In2": "2 In at 2.89 Å, 2 Sn at 2.92 Å, 4 Ag at 3.42 Å and 4 Ba (2 at 3.84 and 2 at 3.94 Å) [distorted cuboctahedron]", "Sn": "3 In (1 at 2.88 and 2 at 2.92 Å), 2 Ag at 2.93 Å and 4 Ba at 3.70 Å"}, "lowest_mixture_of_other_formulas": [{"formula": "BaIn4", "space_group": "I4/mmm", "share_of_atoms": 0.5, "formation_energy_eV_per_atom": -0.513, "structure_is_from": "the Materials Project"}, {"formula": "BaAg2Sn2", "space_group": "I4/mmm", "share_of_atoms": 0.5, "formation_energy_eV_per_atom": -0.432, "structure_is_from": "the Materials Project"}], "energy_above_that_mixture_meV_per_atom": 11}, "notes_on_the_results": {"notes": ["The crystal lies 36 meV per atom above another structure of this formula, one from OQMD in space group I4mm. That structure has a formation energy of −0.497 eV per atom and 28.5 Å³ per atom, and is listed with 5 atoms in its primitive cell. On its own mesh of k-points, that structure's gap is zero in r²SCAN.", "No moments survive from a start with parallel spins."]}, "run_times": {"relaxation_and_ground_state": ["The learned potential PET-MAD, first guess at the structure, which DFT may not use (5 atoms): 11 s on 4 vCPUs (AMD EPYC).", "r²SCAN single point, 4 runs (5 atoms): from 12 s (200 k-points, light settings) to 33 s (768 k-points) on 4 vCPUs (Intel Xeon), summing to 83 s.", "r²SCAN relaxation (5 atoms, 256 k-points, 5 steps): 27 s on 4 vCPUs (Intel Xeon).", "r²SCAN relaxation (5 atoms, 768 k-points, 5 steps): 25 s on 16 vCPUs (Intel Xeon).", "r²SCAN single point with band energies (5 atoms, 320 k-points, bands at 258 k-points): 44 s on 4 vCPUs (Intel Xeon).", "r²SCAN single point with density of states (5 atoms, 144 k-points, 1,152-point k-mesh for the density of states): 23 s on 4 vCPUs (Intel Xeon).", "r²SCAN+SOC single point with density of states (5 atoms, 144 k-points, 1,152-point k-mesh for the density of states): 39 s on 16 vCPUs (Intel Xeon).", "Together these used 30 vCPU-minutes."]}}